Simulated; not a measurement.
{"formula": "C10H9AuBrNS", "space_group": "P-1", "property": "orbital make-up of the electronic states", "method": {"name": "r²SCAN+rVV10, with Löwdin's projections of the states", "program": "our DFT code", "known_error": "In our tests on 61 crystals, our DFT code and VASP agreed within 0.05 eV on a centre and 1 point on a share nine times in ten, but another choice of orbitals often changes a share by 10 to 60% of itself, and typically moves a centre by 0.1 eV, or by 0.3 for an early metal's d and 0.7 for a metal's p."}, "notes": ["Our DFT code projects the states on free atoms' orbitals, made orthogonal by Löwdin's method, and our own script averages over energy, so counts and shares are approximate.", "A shell's centre is the mean energy of the middle 80% of its filled states, over all its element's atoms, and its marks are the means around their 10% and 90% points. Its count includes its share of the bonds, so a formally empty shell has one too.", "Energies are from the valence-band top, and states are counted down to −12 eV. A shell may have gaps between its marks, so its centre is a mean and needn't be a level. Weight in a distant band can pull a mark far out, and the centre too.", "The shares of the highest filled and the lowest empty state are means over any states that are degenerate with them. Those within 0.3 eV can differ, since a flatter band nearby can outweigh that state.", "The rest of the states lies in shells that aren't named, such as most elements' outer s, or in no orbital, as between the atoms. Most metals' empty p shells aren't projected on, so their neighbours' counts and shares take in part of that weight.", "These states are calculated without spin–orbit coupling, which would split Au 5d and Br 4p.", "The remaining notes are on the crystal's structure and ground state.", "In a crystal of molecules, the gap in r²SCAN+rVV10 was typically 35 to 45% narrower than by G₀W₀ in our tests."], "caution": "Some of these results are doubtful; see the notes after them.", "structure": {"cell": {"a": 7.678, "b": 7.856, "c": 9.624, "alpha": 97.52, "beta": 94.46, "gamma": 110.45}, "sites": [["N", "2i", 0.0569, 0.3121, 0.1644], ["H", "2i", 0.0399, 0.8425, 0.6773], ["H", "2i", 0.0614, 0.8437, 0.3075], ["H", "2i", 0.071, 0.4582, 0.664], ["H", "2i", 0.1504, 0.3692, 0.3783], ["H", "2i", 0.2796, -0.0136, 0.8451], ["H", "2i", 0.3301, 0.8272, 0.5965], ["H", "2i", 0.3713, 0.6069, 0.5841], ["H", "2i", 0.3537, 0.1028, 0.2995], ["H", "2i", 0.4613, 0.1745, 0.0711], ["Au", "2i", 0.4279, 0.6176, 0.2597], ["C", "2i", 0.0159, 0.3022, 0.3109], ["C", "2i", 0.0059, 0.7673, 0.0798], ["C", "2i", 0.0673, 0.8069, 0.9502], ["C", "2i", 0.109, 0.8722, 0.2071], ["C", "2i", 0.1177, 0.6032, 0.6541], ["C", "2i", 0.2099, 0.4386, 0.132], ["C", "2i", 0.2323, 0.9535, 0.9449], ["C", "2i", 0.2817, 0.6837, 0.6099], ["C", "2i", 0.2731, 1.0182, 0.2014], ["C", "2i", 0.3332, 0.0586, 0.0721], ["S", "2i", 0.2066, 0.4181, 0.9523], ["Br", "2i", 0.2909, 0.1758, 0.5889]], "relaxed_in": "r²SCAN+rVV10", "starting_structure": "a measured one from the Crystallography Open Database"}, "values": {"filled_shells": {"N 2p": {"electrons_per_atom": 3.0, "centre_eV": -6.0, "lower_mark_eV": -10.6, "upper_mark_eV": -1.4}, "H 1s": {"electrons_per_atom": 0.7, "centre_eV": -5.38, "lower_mark_eV": -9.2, "upper_mark_eV": -3.0}, "Au 5d": {"electrons_per_atom": 9.5, "centre_eV": -1.94, "lower_mark_eV": -4.1, "upper_mark_eV": -0.6}, "C 2p": {"electrons_per_atom": 2.8, "centre_eV": -4.56, "lower_mark_eV": -9.0, "upper_mark_eV": -0.8}, "S 3p": {"electrons_per_atom": 3.7, "centre_eV": -3.6, "lower_mark_eV": -7.8, "upper_mark_eV": -0.8}, "Br 4p": {"electrons_per_atom": 5.6, "centre_eV": -1.21, "lower_mark_eV": -3.1, "upper_mark_eV": -0.3}}, "shares_within_0.3_eV_of_the_valence_band_top_percent": {"C 2p": 43, "Br 4p": 25, "Au 5d": 15, "S 3p": 8, "N 2p": 4, "the rest": 4}, "shares_within_0.3_eV_of_the_conduction_band_bottom_percent": {"C 2p": 67, "S 3p": 10, "N 2p": 9, "Au 5d": 4, "Br 4p": 1, "H 1s": 1, "the rest": 8}, "shares_of_the_highest_filled_state_percent": {"C 2p": 51, "Br 4p": 21, "Au 5d": 16, "S 3p": 5, "N 2p": 4, "the rest": 3}, "shares_of_the_lowest_empty_state_percent": {"C 2p": 66, "N 2p": 9, "S 3p": 9, "Au 5d": 4, "H 1s": 1, "Br 4p": 1, "the rest": 10}}, "ground_state": {"method": "r²SCAN+rVV10", "program": "our DFT code", "energy_above_hull_meV_per_atom": 246, "magnetic_order": "none"}, "notes_on_the_results": {"notes": ["What a shell has below the lowest energy that is counted, as in the 2s bands of N, O and F, is left out, so its count can be short. That limit may run through a band here, so the marks and centres of N 2p may depend on it.", "The remaining notes are on the crystal's structure and ground state.", "The crystal's relaxation moved far from the starting structure."]}, "run_times": {"this_property": ["Our DFT code, r²SCAN+rVV10 single point with density of states (46 atoms, 48 k-points, 384-point k-mesh for the density of states): 2.1 min on 16 vCPUs (AMD EPYC)."]}}